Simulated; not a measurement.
{"formula": "Y6RuAg5", "space_group": "Cmmm", "property": "Bader charges", "method": {"name": "r²SCAN, with Bader's analysis of the density", "program": "our DFT code", "known_error": "In our tests on over 100 crystals, our DFT code's and VASP's mean charges of an element differed by 0.01 e in the median, and by about 0.3 e at most, in perchlorates, where our DFT code's match a calculation with all the electrons."}, "notes": ["A Bader charge is not an oxidation state: in a salt it's usually smaller, and in an alloy it also counts how the atoms share the space.", "Our own script averages the atoms' charges, and gives any maximum of the density on a bond between two like atoms of a non-metal or metalloid to those atoms.", "Electrons between the atoms, as in an electride, count as an atom's unless the density has a maximum there."], "values": {"mean_charges_e": {"Y": 1.57, "Ru": -2.2, "Ag": -1.45}, "mean_basin_volumes_Å3": {"Y": 16.7, "Ru": 31.3, "Ag": 29.1}}, "structure": {"cell": {"a": 5.075, "b": 15.2, "c": 7.176}, "sites": [["Y", "4k", 0, 0, 0.2361], ["Y", "8n", 0, 0.3406, 0.2426], ["Ru", "2b", 0.5, 0, 0], ["Ag", "2c", 0.5, 0, 0.5], ["Ag", "4i", 0, 0.1709, 0], ["Ag", "4j", 0, 0.1678, 0.5]], "relaxed_in": "r²SCAN", "starting_structure": "a calculated one from the Alexandria database"}, "ground_state": {"method": "r²SCAN", "program": "our DFT code", "energy_above_hull_meV_per_atom": 13, "magnetic_order": "none"}, "run_times": {"this_property": ["Our DFT code, r²SCAN single point with Bader charges (12 atoms, 320 k-points): 14 s on 16 vCPUs (AMD EPYC)."]}}